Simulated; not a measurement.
{"formula": "Fr2NaYbCl6", "space_group": "Fm-3m", "property": "band gap", "method": {"name": "HSE06, without phonons or spin–orbit coupling", "program": "dft", "known_error": "We have no test on such magnets, and in our tests on 44 magnetic insulators of 3d metals HSE06 missed the measured gap by 0.7 eV on average."}, "notes": ["Whether the gap is direct is judged in the zone of the magnetic cell, which is twice as large as the crystal's primitive cell and folds its bands.", "Spin–orbit coupling, which is left out, splits a partly filled f shell, and may change this gap markedly.", "The remaining notes are on the crystal's structure and ground state.", "Nearly all the compounds of Fr from which the hull is built are copies of like elements' compounds, so a missing competing phase is likelier than usual.", "r²SCAN binds trivalent Yb too weakly, by about 0.6 eV for each Yb atom beyond its usual error, and divalent YbCl₂ by 0.4, in our tests against measurement. It also puts Yb's filled 4f levels too high, which narrows the gap of a compound of divalent Yb or closes it.", "r²SCAN+rVV10 can choose the wrong magnetic order, or give one to a crystal that really has none."], "caution": "The crystal's structure or ground state is in some doubt; see the notes after the results.", "values": {"band_gap_eV": 3.67, "gap_type": "direct", "least_direct_gap_eV": 3.67, "band_gap_with_spin_orbit_eV": null}, "structure": {"cell": {"a": 10.636}, "sites": [["Fr", "8c", 0.25, 0.25, 0.25], ["Na", "4a", 0, 0, 0], ["Yb", "4b", 0.5, 0.5, 0.5], ["Cl", "24e", 0.2568, 0, 0]], "relaxed_in": "r²SCAN+rVV10", "starting_structure": "a guess, made by putting other elements into another crystal's structure, with its cell estimated from like compounds, by learned potentials and a fit to DFT's volumes"}, "ground_state": {"method": "r²SCAN+rVV10", "program": "dft", "energy_above_hull_meV_per_atom": 0, "band_gap_eV": 0.73, "band_gap_with_spin_orbit_eV": 0.63, "magnetic_order": "antiferromagnetic", "kind_of_order_is_decided_in_this_method": false}, "notes_on_the_results": {"notes": ["HSE06 with spin–orbit coupling isn't set up here for magnets. The change that the coupling makes in r²SCAN+rVV10 would leave a gap of 3.57 eV, but what it does to this partly filled shell there needn't hold in HSE06.", "The remaining notes are on the crystal's structure and ground state.", "The magnetic order is undecided, since the lowest states are too close to rank with confidence. The spins lie 7.5 Å or more apart and hardly couple, so they would be paramagnetic at all but the lowest temperatures.", "A distortion to a lower symmetry strains the crystal by up to 0.5%, which is averaged out in the structure that is given."]}, "run_times": {"this_property": ["HSE06 single point with band energies (20 atoms, 16 k-points, bands at 1 k-point, spin-polarised): 5.0 min on 32 vCPUs (Intel Xeon)."]}}